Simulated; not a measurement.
{"formula": "Hf3Co4P4", "space_group": "Immm", "property": "relaxed structure and formation energy", "method": {"name": "r²SCAN", "program": "dft", "known_error": "On magnetic metals in our tests, it missed measured formation enthalpies by 0.08 eV per atom and volumes by 2% on average. Its competing phases and elements may have used any of our builds. Put on one zero, their energies agreed within 0.13 meV per atom in nine of ten, but about one magnetic run in fifty ended in another state."}, "notes": ["A learned potential took the relaxation's first steps, and DFT finished it. No distortion of lower symmetry was looked for, except any that an order of spins or orbitals brings, so the crystal may be unstable against one.", "The values with spin–orbit coupling rest on a further run, with no atom moved and the spins started along c. All the others leave it out.", "The hull is built from a list of measured and predicted phases of these elements, in the same method. Most of those were relaxed by a learned potential and then loosely by DFT, which in a few left the potential's cell as it was.", "In our tests the cohesive energies of 22 transition metals missed by 0.4 eV per atom on average, and a compound carries its elements' errors in proportion.", "The states at the Fermi level are averaged over about 0.1 eV.", "A label such as Hf1 counts that element's sites, in the structure's order.", "The formation energy is relative to hcp Hf, ferromagnetic fcc Co (lower in r²SCAN than its usual form) and black P (measured enthalpies usually start from red P or else from white P, which lies higher).", "Our list of phases has no other structure of this formula, so none was compared.", "r²SCAN puts the magnetic metals Cr, Fe and Co too low in energy beside many of their compounds, so one that has been made can seem unstable, most of all where that element is among its competing phases. In our tests, the formation energies of CoSb, Co₂P, Zr₂Co, HfCo₂, FeGe, FeSi and Cr₃Si lay about 0.1 to 0.2 eV per atom above measured ones, but those of Pt's alloys with Cr or Fe (CrPt₃, FePt, FePt₃ and Fe₃Pt) lay about as far below."], "caution": "Some of these results are doubtful; see the notes after them.", "values": {"formation_energy_eV_per_atom": -0.962, "energy_above_hull_meV_per_atom": 71, "cohesive_energy_eV_per_atom": 5.65, "band_gap_eV": 0.0, "states_at_fermi_level_per_eV_per_atom": 0.24, "unenhanced_sommerfeld_coefficient_mJ_per_K2_per_mol_of_atoms": 0.57, "density_g_per_cm3": 10.39, "volume_Å3_per_atom": 13.0, "magnetic_order": "antiferromagnetic", "kind_of_order_is_decided_in_this_method": true, "net_moment_μB_per_formula_unit": 0.0, "formation_energy_with_spin_orbit_eV_per_atom": -0.961, "band_gap_with_spin_orbit_eV": 0.0, "states_at_fermi_level_with_spin_orbit_per_eV_per_atom": 0.24, "dimensions_of_bonding": 3, "is_polar": false, "nearest_neighbours_Å": {"Co–P": 2.21, "Hf–P": 2.63}, "neighbours": {"Hf1": "6 P at 2.63 Å, 8 Co at 3.10 Å and 6 Hf (4 at 3.53 and 2 at 3.69 Å) [HfP₆ octahedron]", "Hf2": "6 P (2 at 2.68 and 4 at 2.72 Å), 6 Co (4 at 2.73 and 2 at 2.75 Å) and 3 Hf (1 at 3.01 and 2 at 3.53 Å) [distorted HfP₆ trigonal prism; 2 more P at 3.38 Å]", "Co": "4 P (1 at 2.21, 2 at 2.30 and 1 at 2.32 Å), 3 Co (1 at 2.56 and 2 at 2.66 Å) and 5 Hf (2 at 2.73, 1 at 2.75 and 2 at 3.10 Å) [CoP₄ tetrahedron]", "P1": "2 Co at 2.21 Å (149° apart), 6 Hf (2 at 2.63 and 4 at 2.72 Å) and 1 P at 2.64 Å", "P2": "6 Co (4 at 2.30 and 2 at 2.32 Å) and 3 Hf (1 at 2.63 and 2 at 2.68 Å)"}, "lowest_mixture_of_other_formulas": [{"formula": "Hf2Co4P3", "space_group": "P-62m", "share_of_atoms": 0.818, "formation_energy_eV_per_atom": -0.943, "structure_is_from": "the Materials Project"}, {"formula": "HfP", "space_group": "P6_3/mmc", "share_of_atoms": 0.182, "formation_energy_eV_per_atom": -1.437, "structure_is_from": "the Materials Project"}], "energy_above_that_mixture_meV_per_atom": 71}, "structure": {"cell": {"a": 3.691, "b": 6.385, "c": 12.139}, "sites": [["Hf", "2a", 0, 0, 0], ["Hf", "4j", 0.5, 0, 0.376], ["Co", "8l", 0, 0.2999, 0.3242], ["P", "4h", 0, 0.207, 0.5], ["P", "4i", 0, 0, 0.2163]], "relaxed_in": "r²SCAN", "before_relaxation": {"source": "a calculated one from the Alexandria database", "space_group": "Immm", "cell": {"a": 3.714, "b": 6.407, "c": 12.209}, "sites": [["Hf", "2a", 0, 0, 0], ["Hf", "4j", 0.5, 0, 0.3769], ["Co", "8l", 0, 0.2994, 0.3238], ["P", "4h", 0, 0.2066, 0.5], ["P", "4i", 0, 0, 0.2163]]}}, "notes_on_the_results": {"notes": ["Through its 6 P, Hf1 shares edges with 6 Hf and 8 Co, and corners with 12 Hf (Hf–P–Hf 136 to 145°) and 4 Co. Through its 6 P, Hf2 shares faces with 3 Hf, edges with 4 Hf and 6 Co, and corners with 6 Hf (Hf–P–Hf 136 to 145°) and 8 Co. Through its 4 P, Co shares edges with 5 Hf and 3 Co, and corners with 5 Hf and 10 Co (Co–P–Co 107 to 155°).", "DFT often gives a metal weak moments that the real one lacks, so this one's may not be real.", "It has no gap, as the valence and conduction bands overlap, by at least 0.22 eV.", "With spin–orbit coupling it has no gap, as the valence and conduction bands overlap by at least 0.21 eV. Without it there is none, as they overlap by at least 0.22 eV. The two overlaps come from different k-points, so a change in them needn't all be the coupling's."]}, "run_times": {"relaxation_and_ground_state": ["The learned potential PET-OMat, first guess at the structure, which DFT may not use (11 atoms): 7 s on 4 vCPUs (AMD EPYC).", "r²SCAN single point, 6 runs (11 atoms): from 14 s (240 k-points, light settings) to 39 s (240 k-points, spin-polarised, light settings) on 4 vCPUs (AMD EPYC), summing to 2.7 min.", "r²SCAN single point, 16 runs (spin-polarised): from 12 s (11 atoms, 240 k-points, light settings) to 83 s (22 atoms, 144 k-points, light settings) on 16 vCPUs (AMD EPYC), summing to 9.9 min.", "r²SCAN relaxation, 2 runs (spin-polarised): 26 s (11 atoms, 240 k-points, 6 steps) and 63 s (22 atoms, 150 k-points, 5 steps) on 16 vCPUs (AMD EPYC).", "r²SCAN single point with band energies, 3 runs (22 atoms, 324 k-points, spin-polarised): from 55 s (bands at 34 k-points) to 89 s (bands at 167 k-points) on 16 vCPUs (AMD EPYC), summing to 3.4 min.", "r²SCAN single point with density of states (22 atoms, 64 k-points, 512-point k-mesh for the density of states, spin-polarised): 49 s on 16 vCPUs (AMD EPYC).", "r²SCAN+SOC single point with density of states (22 atoms, 64 k-points, 512-point k-mesh for the density of states): 2.4 min on 16 vCPUs (AMD EPYC).", "r²SCAN+SOC single point with band energies (22 atoms, 64 k-points, bands at 16 k-points): 86 s on 16 vCPUs (AMD EPYC).", "Together these used 5.3 vCPU-hours."]}}